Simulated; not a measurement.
{"formula": "Ni2PTe2", "space_group": "P6_3/mmc", "property": "optical response and colour of a metal", "method": {"name": "r²SCAN+rVV10", "program": "dft", "known_error": "In our tests on 21 metals, its reflectance near 633 nm missed the measured one by 4 percentage points in the median, but by 19 to 28 in copper, TiN and AuAl₂, and in an earlier test by 38 in VN."}, "notes": ["The spectrum is that of independent particles, without local fields or spin–orbit coupling. The free electrons' damping isn't calculated, but taken as 0.1 eV. The transitions between bands are smeared by 0.1 eV, and their lifetimes, which would smooth peaks and dips, are left out.", "A reflectance is a flat surface's at normal incidence, and the colour is that of its mirror reflection in daylight. They and ε are means over polarisations. The film is free-standing and has that mean ε, and the sunlight is AM1.5G. The sphere is far smaller than the wavelength, and a value for a range is a mean over photon energy.", "Local fields would change ε most for light polarised perpendicular to its layers.", "The lowest plasmon is taken as the first energy at which ε₁ rises through zero with an ε₂ under 2, or under 5 if that zero is sharp. The strongest peak of energy loss can lie far higher. Over 8 eV ε₁ often grazes zero, so the plasmon can be many eV wide, and another zero could have counted. Its energy hasn't been tested against measurement."], "structure": {"cell": {"a": 3.565, "c": 17.787}, "sites": [["Ni", "4e", 0, 0, 0.1837], ["P", "2c", "1/3", "2/3", 0.25], ["Te", "4f", "1/3", "2/3", 0.6014]], "relaxed_in": "r²SCAN+rVV10", "starting_structure": "a guess, made by putting other elements into another crystal's structure, and relaxing or resizing it with learned potentials"}, "values": {"unscreened_plasma_energy_of_free_electrons_eV": 5.02, "least_unscreened_plasma_energy_over_polarisations_eV": 1.29, "polarisation_of_plasmon_and_onset": "across c", "lowest_plasmon_eV": 18.9, "interband_onset_eV": null, "reflectance_percent": {"450 nm": 51, "550 nm": 54, "633 nm": 58, "650 nm": 57}, "permittivity_at_633_nm": {"ε1": -1.0, "ε2": 22}, "interband_ε2": {"0.5 eV": 22, "0.75 eV": 21, "1 eV": 23, "1.25 eV": 24, "1.5 eV": 23, "2 eV": 22, "3 eV": 11, "5 eV": 6.9}, "plasmonic_quality_−ε1/ε2_at_633_nm": 0.05, "colour_CIELAB": {"L*": 79, "a*": 2, "b*": 5, "C*": 5}, "sunlight_absorbed_by_an_opaque_piece_percent": 41, "daylight_through_a_10_nm_film_percent": 26, "width_of_hyperbolic_range_eV": 0.64, "absorption_of_a_small_sphere_in_water_um2_per_um3": {"400 to 700 nm": 18, "700 to 1350 nm": 5.4}, "mean_interband_ε2_from_800_to_2500_nm": 23}, "ground_state": {"method": "r²SCAN+rVV10", "program": "dft", "energy_above_hull_meV_per_atom": 79, "magnetic_order": "none"}, "notes_on_the_results": {"notes": ["The free electrons' plasma energy is 5.02 eV (6.1 across c and 1.3 along c). The plasmon is given for light polarised across c, where the crystal conducts best. That polarisation's ε₁ first rises through zero at 5.45 eV, but with an ε₂ of 3.7 that is too damped to count as a plasmon. With such a loss a zero counts only if its width is under a fifth of its energy, and this one's width is 1.12 eV. The lowest zero that is sharp, or has little loss, is the plasmon at 18.90 eV. By axis, the lowest plasmons are: none under 8 eV (a zero at 5.45 eV is too damped) across c and 7.07 eV (a zero at 0.18 eV is too damped) along c.", "Up to 8 eV, the mean ε₂ of the transitions between bands has a local peak of 27 at 1.2 eV. For light polarised across c, the ε₂ of the transitions between bands is already over 1 at 0.3 eV, the lowest energy that is looked at, so no onset is given. A clear window, in which it stays under 1 just above the plasmon, is looked for only where the plasmon lies under 5 eV.", "At 633 nm, by axis, ε is −5.7 + 20i across c and 8.4 + 26i along c. Depending on the polarisation, it reflects 60% across c and 54% along c, a contrast of 5 points by the unrounded values.", "The absorption of a small sphere of it in water has no strong, clear peak between 0.5 and 5 eV, but rises to 77 μm² per μm³ by 5 eV. The sphere's plasmon needs ε₁ near −3.5 and a small ε₂.", "From 0.3 eV, the lowest energy that is looked at, to 0.94 eV the crystal is hyperbolic: ε₁ is negative for one polarisation and positive for another, and in both larger in size than ε₂. The loss matters least at 0.36 eV, where ε is −221 + 91i across c and 28 + 12i along c. Its upper end is set by the negative ε₁, and just beyond it ε is −21 + 21i across c."]}, "run_times": {"this_property": ["r²SCAN+rVV10 single point with independent-particle optics (10 atoms, 432 k-points, 153 bands, k·p interpolation between the k-points): 74 s on 4 vCPUs (AMD EPYC)."]}}